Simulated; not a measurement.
{"formula": "Ti2Sb", "space_group": "I4/mmm", "property": "magnetic moments under pressure", "method": {"name": "r²SCAN, from cells of slightly less and more volume with the shape and atoms relaxed, at 0 K", "program": "dft", "known_error": "In our tests of r²SCAN on three strongly magnetic metals, the net moment's fall with pressure was within 12% of the measured one in two of them, but three times too small in YFe₂, and in 29 crystals whose d ln m/d ln V was 1 or more, another meta-GGA found no magnetic order in half, and typically differed by a factor of two in the rest."}, "notes": ["The values leave out spin–orbit coupling.", "The remaining notes are on the crystal's structure and ground state.", "r²SCAN can give a metal moments that are too large, or that the real one lacks, and can choose the wrong order."], "caution": "Some of these results are doubtful; see the notes after them.", "values": {"log_moment_slope_with_log_volume": 6.19, "hydrostatic_bulk_modulus_GPa": 108}, "structure": {"cell": {"a": 3.948, "c": 14.596}, "sites": [["Ti", "4c", 0, 0.5, 0], ["Ti", "4e", 0, 0, 0.1687], ["Sb", "4e", 0, 0, 0.3583]], "relaxed_in": "r²SCAN", "starting_structure": "a calculated one from the Materials Project"}, "ground_state": {"method": "r²SCAN", "program": "dft", "energy_above_hull_meV_per_atom": 0, "magnetic_order": "antiferromagnetic"}, "notes_on_the_results": {"notes": ["With 2% less and more volume (steps of 0.02 in ln V), and the shape and atoms relaxed, in the same magnetic order, the pressure changes by +2.28 and −2.04 GPa, which is a bulk modulus of 108 GPa. Each 1% of volume changes a by 0.41% and c by 0.19%.", "The integral of the spin density's size, which is 0.34 μB per atom, changes by −11.05% when squeezed and by +13.71% when stretched, so d ln m/d ln V is 6.19.", "Its elastic constants didn't settle whether the structure is mechanically stable, and these results are for it with its symmetry kept.", "The remaining notes are on the crystal's structure and ground state.", "In its magnetic order, a distortion shifts atoms by up to 0.02 Å, which is averaged out in the structure that is given."]}, "run_times": {"this_property": ["r²SCAN relaxation in a fixed cell, 6 runs (24 atoms, 288 k-points, spin-polarised): from 1.8 min (2 steps) to 3.5 min (5 steps) on 16 vCPUs (AMD EPYC), summing to 17 min."]}}